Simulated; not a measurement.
{"formula": "YCo3ZnB", "space_group": "P6/mmm", "property": "optical response and colour of a metal", "method": {"name": "r²SCAN", "program": "dft", "known_error": "In our tests on 21 metals, its reflectance near 633 nm missed the measured one by 4 percentage points in the median, but by 19 to 28 in copper, TiN and AuAl₂, and in an earlier test by 38 in VN."}, "notes": ["The spectrum is that of independent particles, without local fields or spin–orbit coupling. The free electrons' damping isn't calculated, but taken as 0.1 eV. The transitions between bands are smeared by 0.1 eV, and their lifetimes, which would smooth peaks and dips, are left out.", "A reflectance is a flat surface's at normal incidence, and the colour is that of its mirror reflection in daylight. They and ε are means over polarisations. The film is free-standing and has that mean ε, and the sunlight is AM1.5G. The sphere is far smaller than the wavelength, and a value for a range is a mean over photon energy.", "These are the figures of the magnetic order that is given, and can change much with that order. The plasma energy and colour can be far off if the moments are false.", "The lowest plasmon is taken as the first energy at which ε₁ rises through zero with an ε₂ under 2, or under 5 if that zero is sharp. The strongest peak of energy loss can lie far higher. Over 8 eV ε₁ often grazes zero, so the plasmon can be many eV wide, and another zero could have counted. Its energy hasn't been tested against measurement.", "The remaining notes are on the crystal's structure and ground state.", "r²SCAN puts the magnetic metals Cr, Fe and Co too low in energy beside many of their compounds, so one that has been made can seem unstable, most of all where that element is among its competing phases.", "r²SCAN can give a metal moments that are too large, or that the real one lacks, and can choose the wrong order."], "caution": "The crystal's structure or ground state is in some doubt; see the notes after the results.", "structure": {"cell": {"a": 5.078, "c": 6.832}, "sites": [["Y", "1a", 0, 0, 0], ["Y", "1b", 0, 0, 0.5], ["Co", "6i", 0.5, 0, 0.2952], ["Zn", "2c", "1/3", "2/3", 0], ["B", "2d", "1/3", "2/3", 0.5]], "relaxed_in": "r²SCAN", "starting_structure": "a calculated one, made by putting other elements into a structure from the Materials Project or the Crystallography Open Database and relaxing it with the learned potential PET-OMat"}, "values": {"unscreened_plasma_energy_of_free_electrons_eV": 3.62, "least_unscreened_plasma_energy_over_polarisations_eV": 3.32, "polarisation_of_plasmon_and_onset": "along c", "lowest_plasmon_eV": 14.1, "interband_onset_eV": null, "reflectance_percent": {"450 nm": 47, "550 nm": 53, "633 nm": 56, "650 nm": 56}, "permittivity_at_633_nm": {"ε1": -3.1, "ε2": 18}, "interband_ε2": {"0.5 eV": 41, "0.75 eV": 46, "1 eV": 47, "1.25 eV": 32, "1.5 eV": 25, "2 eV": 17, "3 eV": 11, "5 eV": 7.9}, "plasmonic_quality_−ε1/ε2_at_633_nm": 0.17, "colour_CIELAB": {"L*": 78, "a*": 1, "b*": 7, "C*": 7}, "sunlight_absorbed_by_an_opaque_piece_percent": 42, "daylight_through_a_10_nm_film_percent": 28, "width_of_hyperbolic_range_eV": 0.0, "absorption_of_a_small_sphere_in_water_um2_per_um3": {"400 to 700 nm": 18, "700 to 1350 nm": 5.3}, "mean_interband_ε2_from_800_to_2500_nm": 39}, "ground_state": {"method": "r²SCAN", "program": "dft", "energy_above_hull_meV_per_atom": 48, "magnetic_order": "ferromagnetic", "kind_of_order_is_decided_in_this_method": false}, "notes_on_the_results": {"notes": ["The free electrons' plasma energy is 3.62 eV (3.3 across c and 4.1 along c). The plasmon is given for light polarised along c, where the crystal conducts best. That polarisation's ε₁ first rises through zero at 0.67 eV, but with an ε₂ of 34 that is too damped to count as a plasmon. The lowest zero that is sharp, or has little loss, is the plasmon at 14.10 eV.", "Up to 8 eV, the mean ε₂ of the transitions between bands has a local peak of 53 at 0.9 eV. For light polarised along c, the ε₂ of the transitions between bands is already over 1 at 0.3 eV, the lowest energy that is looked at, so no onset is given. A clear window, in which it stays under 1 just above the plasmon, is looked for only where the plasmon lies under 5 eV.", "At 633 nm, depending on the polarisation, it reflects 53% across c and 63% along c, a contrast of 10 points.", "The absorption of a small sphere of it in water has no strong, clear peak between 0.5 and 5 eV, but rises to 60 μm² per μm³ by 5 eV. The sphere's plasmon needs ε₁ near −3.5 and a small ε₂.", "From 6.88 eV to 8 eV, the highest that is looked at, ε₁ is negative for one polarisation and positive for another, and that is the widest of several such stretches. But to count as hyperbolic it has to be larger in size than ε₂ in both, and no such range is 0.05 eV wide. Within that stretch it comes nearest at 7.12 eV, where ε is 0.68 + 4.7i across c and −1.4 + 4.2i along c.", "The remaining notes are on the crystal's structure and ground state.", "The magnetic order is undecided, since the lowest states are too close to rank with confidence."]}, "run_times": {"this_property": ["r²SCAN single point with independent-particle optics (12 atoms, 800 k-points, 169 bands, k·p interpolation between the k-points, spin-polarised): 93 s on 16 vCPUs (AMD EPYC)."]}}